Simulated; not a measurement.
{"formula": "YAl2Si2", "space_group": "P-3m1", "property": "surface energy and work function", "of": {"face": "(1 0 -1 0)", "termination": "half a plane of Y, with AlSi at 1.21 Å beneath it as cut"}, "method": {"name": "r²SCAN on a slab", "program": "dft", "known_error": "In our r²SCAN tests, work functions were 0.2 eV too low on average and up to 0.7 (37 faces of 16 crystals), and five elements' mean surface energies within 21% of measurement; compounds' are untested."}, "notes": ["The surface stress is rough: in our test on one face of a metal, it went from 0.8 to 1.9 N/m with the mesh and the thickness.", "The cut leaves half of one plane on each side, and a face that ends in a whole plane can have very different values.", "The cut breaks 10.8 Y–Al (3.38 Å), 10.8 Y–Si (2.97 Å) and 7.2 Al–Si (2.50 Å) bonds per nm², besides 3.6 Al–Al (3.06 Å) contacts, for the two new faces together.", "The slab is bare and stoichiometric. A learned potential (PET-OMat) chose its cut and starting positions, from which r²SCAN relaxed it. A reconstruction may have been missed, and no other thickness was tried."], "values": {"surface_energy_J_per_m2": 1.25, "work_function_eV": 3.14, "tensile_surface_stress_averaged_over_directions_N_per_m": 0.9, "outer_atoms_move_out_from_slab_middle_A": {"Y": -0.29}}, "structure": {"cell": {"a": 4.179, "c": 6.619}, "sites": [["Y", "1a", 0, 0, 0], ["Al", "2d", "1/3", "2/3", 0.3578], ["Si", "2d", "1/3", "2/3", 0.7384]], "relaxed_in": "r²SCAN", "starting_structure": "a measured one from the Crystallography Open Database", "slab": {"atoms": 40, "thickness_A": 14.5, "surface_cell": {"a": 7.83, "b": 7.83, "gamma": 64.5}}}, "ground_state": {"method": "r²SCAN", "program": "dft", "energy_above_hull_meV_per_atom": 0, "magnetic_order": "none"}, "notes_on_the_results": {"notes": ["Another cut of this face gives 1.15 J/m², as the mean of its two sides."]}, "run_times": {"this_property": ["The learned potential PET-OMat, first guess at the structure, which DFT may not use (5 atoms): 7 s on 4 vCPUs (AMD EPYC).", "The learned potential PET-OMat, screening and relaxations of candidate slabs, 3 runs (at most 112 atoms): from 18 s (1 face) to 2.0 min (12 faces) on 16 vCPUs, summing to 2.9 min.", "r²SCAN relaxation in a fixed cell, 4 runs (cell with vacuum): from 7 s (10 atoms, 81 k-points, 5 steps) to 47 s (40 atoms, 25 k-points, 5 steps) on 16 vCPUs, summing to 1.9 min.", "r²SCAN single point, 4 runs: from 17 s (10 atoms, 882 k-points) to 31 s (40 atoms, 49 k-points, cell with vacuum) on 16 vCPUs (AMD EPYC), summing to 95 s.", "r²SCAN single point, 4 runs: from 11 s (10 atoms, 169 k-points, cell with vacuum) to 44 s (5 atoms, 2,106 k-points) on 4 vCPUs (AMD EPYC), summing to 1.8 min.", "Together these used 1.8 vCPU-hours.", "These runs were for 4 cuts of its faces together."]}}